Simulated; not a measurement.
{"formula": "MnTaO4", "space_group": "P2/c", "property": "band gap", "method": {"name": "HSE06, without phonons or spin–orbit coupling, but for the values that name the coupling", "program": "dft", "known_error": "In our tests on 44 magnetic insulators of 3d metals, HSE06 missed the measured gap, mostly an edge of absorption, by 0.7 eV on average, and was usually too wide."}, "notes": ["Whether the gap is direct is judged in the zone of the magnetic cell, which is twice as large as the crystal's primitive cell and folds its bands.", "That is with the moments along c, and is only an estimate, since a magnet's band edges may be other states in the two methods.", "The remaining notes are on the crystal's structure and ground state.", "r²SCAN+U can choose the wrong magnetic order, or give one to a crystal that really has none."], "caution": "The crystal's structure or ground state is in some doubt; see the notes after the results.", "structure": {"cell": {"a": 4.653, "b": 5.695, "c": 4.977, "beta": 92.21}, "sites": [["Mn", "2e", 0, 0.1575, 0.25], ["Ta", "2f", 0.5, 0.6681, 0.25], ["O", "4g", 0.2277, 0.124, 0.5714], ["O", "4g", 0.2779, 0.3866, 0.072]], "relaxed_in": "r²SCAN+U (U = 1.7 eV on Mn)", "starting_structure": "a calculated one from the Alexandria database"}, "values": {"band_gap_eV": 2.26, "gap_type": "direct", "least_direct_gap_eV": 2.26, "band_gap_with_spin_orbit_eV": 2.26, "sizes_of_the_largest_moments_within_atomic_spheres_μB": {"Mn": 3.32}}, "ground_state": {"method": "r²SCAN+U", "program": "dft", "energy_above_hull_meV_per_atom": 8, "band_gap_eV": 0.93, "band_gap_with_spin_orbit_eV": 0.93, "magnetic_order": "antiferromagnetic"}, "notes_on_the_results": {"notes": ["Spin–orbit coupling doesn't change the gap in r²SCAN+U on this structure, and so is taken not to change HSE06's.", "The remaining notes are on the crystal's structure and ground state.", "The crystal lies 8 meV per atom above another structure of this formula, one from the Materials Project in space group P-1."]}, "run_times": {"this_property": ["HSE06 single point with band energies (24 atoms, 30 k-points, bands at 8 k-points, spin-polarised): 59 s on 16 vCPUs (AMD EPYC)."]}}